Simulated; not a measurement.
{"property": "formation energy and charge levels of a defect in a 2D semiconductor or insulator", "host": "monolayer WSe₂ (2H)", "formula": "WSe2", "defect": "H on a site of Se beside a vacancy on a site of Se across the layer", "symbol": "H_Se–v_Se(across)", "series": ["Atoms on a site of Se, beside a vacancy on a site of Se across the layer, in monolayer WSe₂, with what is put in changing", "Monolayers with H on the site of an anion beside a vacancy on the site of an anion across the layer, with the host changing"], "method": "Plane-wave PAW DFT in our DFT code, on a free-standing monolayer that repeats only in its plane, with no symmetry and no vibrations. r²SCAN+rVV10 made 69 rough relaxations in a cell of 48 sites at one k-point, from different sites, remade bonds, random moves and net spins, and from the lowest neutral shapes among 120 relaxations in a learned potential. The search had no starts from the learned potential PET-MAD. In 3,051 other cases its starts gave a neutral form over 0.1 eV (4% of a typical gap) below the other first starts' in 1.0%, and such a form of another defect in 2.4%. That test covered only neutral states. r²SCAN+rVV10 relaxed the lowest few at each charge in the main cell of 108 sites at Γ, and HSE06, which has no dispersion here, relaxed the lowest few of those, and each charge's shape at the next. r²SCAN+rVV10 also tried HSE06's lowest. rev-vdW-DF2 relaxed only r²SCAN+rVV10's lowest, or failing that HSE06's. Each of these three functionals has its own lattice, which is held. Forces were brought under 0.025 eV/Å. The charges from −2 to +2 were tried. The screened hybrid is a single point on HSE06's structure. It is r²SCAN with a share of exact exchange that follows the sheet's calculated screening, from 6% at short range to 100% at long range. Spin–orbit coupling is only in the values that name it, which are single points with any moment along the normal. Each listed charge's lowest state in the main cell was tested by our DFT code's search for lower electronic states. A charged cell is corrected to a lone defect by our own form of the dielectric-slab correction (after Komsa and others, Phys. Rev. X 4, 031044), with r²SCAN+rVV10's static polarisabilities and the far atoms' potentials.", "lab_check_and_known_error": "This kind missed its lab check for levels, sites and ionisation energies, and passed it for the type of doping. The levels were measured by tunnelling in Mo and W dichalcogenides on substrates, while these sheets are free, and are themselves uncertain by 0.1 to 0.35 eV. With spin–orbit shifts added, HSE06's one-electron levels missed 21 measured depths by 0.30 eV on average (14% of the gap, against a mark of 10%), mostly by being shallower, and ordered 87% of clearly different pairs rightly. Its charge transition levels missed 12 by 0.29 eV (15%), the screened hybrid's by 0.27 (14%), and both ordered only 55% rightly. HSE06 had the measured type of doping in 24 of 26 cases, and the site, shape or spin in 10 of 14, some of them measured on thicker crystals, and two hosts' ionisation energies missed by 3% on average. Before doubtful measurements were set aside those were 25 of 29, 10 of 15 and, for three hosts, 6%. No formation energy was checked against a measurement. In r²SCAN+rVV10, and mostly in Mo and W dichalcogenides, a cell about twice as large moved formation energies and levels by 0.02 eV on average (under 1% of the mean energy or gap), though a shallow carrier's can move by 0.2. In that functional VASP repeated 49 formation energies to 0.02 eV on average (0.7% of their mean size), and 99 levels to under 0.01 eV (0.3% of the gap). In 59 cases from across this kind, a search with three times the starts found an HSE06 state that was over 0.1 eV lower (4% of a typical gap) at 10 of 195 charges, by up to 0.85 eV, though at none in a Mo or W dichalcogenide.", "definitions": "A defect counts as named while its guests stay near their sites and no other atom leaves its own by most of a bond. Other defects of the same atoms, such as swaps, weren't searched in full. Charge transition levels are thermodynamic, between the lowest shapes and spins found at each charge, and include the weakly screened energy of charging a sheet in vacuum. Of the band gaps, only the screened hybrid's and G₀W₀'s have that energy too, so a level just beyond another method's edge (a negative depth) can be inside a free sheet's gap. The screened hybrid's depths can be a few tenths of an eV too large, as its gap is mostly wider than G₀W₀'s and lacks spin–orbit coupling. A substrate or a dielectric would narrow the gap, and make donors and acceptors shallower. A carrier spreads over the cell if its mean weight on the outer half of the atoms is over 60% of that on all. A charge that is only such a carrier isn't counted, and a method that doesn't hold a charge has no value for its levels. A defect that is positive at mid-gap acts as a donor, and one that is negative as an acceptor, while a neutral one may still be a deep trap. There two charges are given where a level lies within 0.1 eV, and a neutral defect's spread carrier counts as given up. The screening length is 2π times the in-plane polarisability. One-electron levels are Kohn–Sham eigenvalues above that method's valence band, aligned by the far atoms with no charge correction. They're among the ten bands on either side of the last filled one, less those that spread over the cell. Without spin or spin–orbit coupling each holds two electrons. HSE06's solid reservoirs have r²SCAN+rVV10's cells, which are scaled to its own minimum unless they hold layers, chains or molecules. In a limit that is rich in one of the host's elements, the monolayer sets the other's, and no further compound is considered. A method in which the monolayer is unstable against its elements has no such limits. Heights count from the bent sheet, and nearest atoms are in Å from the defect's middle, with z along the normal. Moments are Hirshfeld's. A small v is a vacancy.", "notes": ["At the charge +2, r²SCAN+rVV10 didn't hold a further hole at the defect.", "In r²SCAN+rVV10 the level to the charge -2 lies well inside the conduction band, and isn't listed."], "host_values": {"lattice_constants_Å": {"HSE06": [3.287], "r²SCAN+rVV10": [3.299], "rev-vdW-DF2": [3.304]}, "bonds_in_HSE06_Å": {"W–Se": [2.52]}, "band_gap_eV": {"HSE06": 2.08, "screened hybrid": 2.58, "r²SCAN+rVV10": 1.7, "rev-vdW-DF2": 1.6, "r²SCAN+rVV10 with spin–orbit coupling": 1.41, "G₀W₀ from r²SCAN, on HSE06's structure": 2.35}, "valence_band_from_the_vacuum_eV": {"HSE06": -5.47, "screened hybrid": -5.77, "r²SCAN+rVV10": -5.34, "rev-vdW-DF2": -5.31, "r²SCAN+rVV10 with spin–orbit coupling": -5.09}, "static_screening_length_in_r²SCAN+rVV10_Å": 44.1, "formation_energy_eV_per_formula_unit": {"HSE06": -1.94, "r²SCAN+rVV10": -1.62, "rev-vdW-DF2": -1.48}}, "formation_energy_when_neutral_eV": {"from H₂ gas and solid Se (P3_121)": {"HSE06": 5.16, "r²SCAN+rVV10": 5.07, "rev-vdW-DF2": 4.78}, "on the two limits": "They are lower bounds, since a guest's own compounds with the host's elements may form first, which can raise them by several eV.", "W-rich, with H from H₂ gas": {"HSE06": 3.21, "r²SCAN+rVV10": 3.45, "rev-vdW-DF2": 3.3}, "Se-rich, with H from H₂ gas": {"HSE06": 5.16, "r²SCAN+rVV10": 5.07, "rev-vdW-DF2": 4.78}}, "energy_to_part_it_into_its_two_neutral_defects_eV": {"HSE06": 0.39, "r²SCAN+rVV10": 0.44, "rev-vdW-DF2": 0.43}, "charge_with_the_Fermi_level_at_mid_gap": {"HSE06": "0", "screened hybrid": "0", "r²SCAN+rVV10": "0", "rev-vdW-DF2": "0"}, "charges_stable_within_the_gap": {"HSE06": [1, 0, -1], "screened hybrid": [1, 0, -1]}, "charge_transition_levels": [{"transition": "(+1/0)", "from_the_vacuum_eV": {"HSE06": -4.92, "screened hybrid": -4.94, "r²SCAN+rVV10": -4.94, "rev-vdW-DF2": -4.95, "r²SCAN+rVV10 with spin–orbit coupling": -4.91}, "above_the_valence_band_eV": {"HSE06": 0.56, "screened hybrid": 0.83, "r²SCAN+rVV10": 0.4, "rev-vdW-DF2": 0.36, "r²SCAN+rVV10 with spin–orbit coupling": 0.17}, "below_the_conduction_band_eV": {"HSE06": 1.52, "screened hybrid": 1.75, "r²SCAN+rVV10": 1.3, "rev-vdW-DF2": 1.24, "r²SCAN+rVV10 with spin–orbit coupling": 1.24}}, {"transition": "(0/-1)", "from_the_vacuum_eV": {"HSE06": -4.05, "screened hybrid": -4.06, "r²SCAN+rVV10": -4.09, "rev-vdW-DF2": -4.18, "r²SCAN+rVV10 with spin–orbit coupling": -4.07}, "above_the_valence_band_eV": {"HSE06": 1.42, "screened hybrid": 1.7, "r²SCAN+rVV10": 1.25, "rev-vdW-DF2": 1.13, "r²SCAN+rVV10 with spin–orbit coupling": 1.02}, "below_the_conduction_band_eV": {"HSE06": 0.65, "screened hybrid": 0.87, "r²SCAN+rVV10": 0.45, "rev-vdW-DF2": 0.47, "r²SCAN+rVV10 with spin–orbit coupling": 0.39}}], "agreement_of_the_methods": "HSE06, r²SCAN+rVV10 and rev-vdW-DF2 agree on the sign of the formation energy from the elements, and span 0.38 eV, or 7% of the largest. HSE06, screened hybrid, r²SCAN+rVV10 and rev-vdW-DF2 agree on its charge at mid-gap. From the vacuum, the 4 functionals' (+1/0) levels span 0.03 eV, or 1% of HSE06's gap. From the vacuum, the 4 functionals' (0/-1) levels span 0.13 eV, or 6% of HSE06's gap.", "states": [{"charge": 1, "method": "HSE06", "net_spin_μB": 0, "structure": "One H lies 0.61 Å inwards from a site of Se, with 3 W at 1.97 Å. A site of Se is empty, and around it W–W is 2.90 Å, against 3.29 Å in the perfect sheet. The two sites are 3.32 Å apart, one above the other. Of the host's atoms, these have drawn together: W–W from 3.29 to 2.90 Å (×3).", "Bader_charges_e": ["H -0.44"], "one_electron_levels_in_the_gap_eV": {"HSE06": ["1.25 (×2): empty, 61% on W, 32% on Se, 7% on H", "1.98 (×2): empty, 68% on W, 28% on Se, 5% on H"], "r²SCAN+rVV10 with spin–orbit coupling": ["0.57 (×2): empty", "0.76 (×2): empty", "1.25 (×2): empty", "1.37 (×2): empty"]}, "charge_correction_eV": 0.73, "nearest_atoms": ["H 0.00 0.00 1.06", "W 0.00 -1.67 0.02", "W -1.45 0.84 0.02", "W 1.45 0.84 0.02", "Se 1.56 -2.74 -1.64", "Se 1.60 2.72 -1.64", "Se -3.15 0.02 -1.64", "Se -1.56 -2.74 -1.64", "Se -1.59 2.73 -1.64", "Se 3.16 0.02 -1.64", "Se -1.60 2.74 1.67", "Se 1.57 -2.76 1.67", "Se 1.61 2.74 1.67", "Se -1.57 -2.76 1.67", "Se 3.18 0.02 1.67", "Se -3.18 0.02 1.67", "W -3.23 -1.86 0.01", "W 0.00 3.73 0.01", "W 3.23 -1.86 0.01"]}, {"charge": 0, "method": "HSE06", "net_spin_μB": 1, "structure": "One H lies 0.66 Å inwards from a site of Se, with 3 W at 1.94 (×2) and 2.00 Å. A site of Se is empty, and around it W–W is 2.77, 2.98 and 3.00 Å, against 3.29 Å in the perfect sheet. The two sites are 3.32 Å apart, one above the other. Of the host's atoms, these have drawn together: W–W from 3.29 to 2.77 Å.", "largest_moments_μB": ["W 0.47", "W 0.15", "W 0.12"], "Bader_charges_e": ["H -0.45"], "one_electron_levels_in_the_gap_eV": {"HSE06": ["0.55: up, filled, 61% on W, 32% on Se, 7% on H", "1.73: up, empty, 64% on W, 30% on Se, 6% on H", "1.94: up, empty, 63% on W, 30% on Se, 6% on H", "1.44: down, empty, 62% on W, 32% on Se, 6% on H", "1.84: down, empty, 62% on W, 31% on Se, 6% on H"], "r²SCAN+rVV10 with spin–orbit coupling": ["0.39: filled", "0.81: empty", "1.13: empty", "1.22: empty", "1.26: empty"]}, "nearest_atoms": ["H 0.00 0.00 1.01", "W 1.48 0.75 0.02", "W 0.11 -1.66 0.02", "W -1.49 0.87 0.00", "Se 1.58 2.70 -1.63", "Se -1.54 -2.72 -1.63", "Se 1.60 2.71 1.65", "Se -1.55 -2.74 1.65", "Se 3.18 -0.01 -1.65", "Se 1.60 -2.76 -1.66", "Se -3.19 0.02 -1.66", "Se -3.19 0.03 1.66", "Se -1.61 2.76 -1.66", "Se -1.62 2.75 1.66", "Se 3.20 -0.01 1.68", "Se 1.61 -2.77 1.69", "W -3.23 -1.85 0.01", "W -0.01 3.73 0.01", "W 3.26 -1.89 0.01"]}, {"charge": -1, "method": "HSE06", "net_spin_μB": 0, "structure": "One H lies 0.73 Å inwards and 0.06 Å sideways from a site of Se, with 3 W at 1.94 Å. A site of Se is empty, and around it W–W is 2.65, 3.05 and 3.07 Å, against 3.29 Å in the perfect sheet. The two sites are 3.32 Å apart, one above the other. Of the host's atoms, these have drawn together: W–W from 3.29 to 2.65 Å.", "Bader_charges_e": ["H -0.46"], "one_electron_levels_in_the_gap_eV": {"HSE06": ["0.73: filled, 62% on W, 31% on Se, 7% on H"], "r²SCAN+rVV10 with spin–orbit coupling": ["0.54 (×2): filled", "1.37 (×2): empty"]}, "charge_correction_eV": 0.75, "nearest_atoms": ["H -0.03 0.02 0.94", "W 0.24 -1.67 0.03", "W 1.57 0.63 0.03", "W -1.50 0.85 -0.02", "Se -1.50 -2.70 -1.61", "Se 1.59 2.65 -1.61", "Se -1.51 -2.71 1.62", "Se 1.60 2.66 1.62", "Se -1.62 2.73 1.65", "Se -3.18 0.03 1.65", "Se -1.60 2.75 -1.66", "Se 1.66 -2.78 -1.67", "Se 3.24 -0.05 -1.67", "Se -3.19 0.01 -1.67", "Se 1.68 -2.80 1.71", "Se 3.26 -0.05 1.71", "W -0.03 3.72 0.00", "W -3.24 -1.84 0.00"], "next_states_found": [{"higher_by_eV": {"HSE06": 0.29}, "net_spin_μB": 2, "structure": "One H lies 0.71 Å inwards from a site of Se, with 3 W at 1.95 Å. A site of Se is empty, and around it W–W is 2.95 Å, against 3.29 Å in the perfect sheet. The two sites are 3.32 Å apart, one above the other."}]}], "lowest_neutral_shapes_of_the_search": [{"method": "r²SCAN+rVV10, roughly, in the small cell", "above_the_lowest_eV": 0.0, "net_spin_μB": 1, "structure": "One H lies 0.66 Å inwards from a site of Se, with 3 W at 1.93, 1.96 and 1.99 Å. A site of Se is empty, and around it W–W is 2.77, 2.96 and 3.02 Å, against 3.30 Å in the perfect sheet. The two sites are 3.32 Å apart, one above the other. Of the host's atoms, these have drawn together: W–W from 3.30 to 2.77 Å."}, {"method": "r²SCAN+rVV10, roughly, in the small cell", "above_the_lowest_eV": 0.75, "net_spin_μB": 1, "structure": "One H lies in the sheet's middle plane, bridging two atoms, with 3 W at 1.79 (×2) and 2.17 Å. A site of Se is empty, and around it W–W is 2.81 (×2) and 3.15 Å, against 3.30 Å in the perfect sheet. A site of Se is empty, and around it W–W is 2.81 (×2) and 3.15 Å, against 3.30 Å in the perfect sheet. The two sites are 3.32 Å apart, one above the other. Of the host's atoms, these have drawn together: W–W from 3.30 to 2.81 Å and W–W from 3.30 to 2.82 Å."}], "run_times": ["r²SCAN+rVV10 single point in our DFT code (48 atoms): 18 s on 4 vCPUs (AMD EPYC).", "r²SCAN+rVV10 rough relaxations of the search, up to eight in turn, in our DFT code, 14 runs (47 atoms): 190 to 1,858 s each on 4 vCPUs (AMD EPYC 9755).", "relaxations with a learned potential, and not DFT (47 atoms): 3 s on one shared H100.", "r²SCAN+rVV10 single point in our DFT code, 5 runs (107 to 108 atoms): 47 to 213 s each on 16 vCPUs (AMD EPYC, AMD EPYC 9755).", "r²SCAN+rVV10 relaxation in our DFT code, 8 runs (107 atoms): 115 to 394 s each on 16 vCPUs (AMD EPYC 9755, Intel Xeon 6975P-C).", "HSE06 single point in our DFT code (108 atoms): 17 s on one H200.", "HSE06 relaxation in our DFT code, 5 runs (107 atoms): 14 to 53 s each on one H100.", "HSE06 search for a lower electronic state in our DFT code, 3 runs (107 atoms): 55 to 89 s each on one H100.", "r²SCAN+rVV10 search for a lower electronic state in our DFT code, 3 runs (107 atoms): 689 to 917 s each on 16 vCPUs (AMD EPYC 9755).", "screened hybrid single point in our DFT code (108 atoms): 36 s on one H200.", "screened hybrid single point with a search for a lower electronic state in our DFT code, 3 runs (107 atoms): 52 to 130 s each on one H100.", "rev-vdW-DF2 single point in our DFT code (108 atoms): 42 s on 16 vCPUs (AMD EPYC).", "rev-vdW-DF2 relaxation with a search for a lower electronic state in our DFT code, 3 runs (107 atoms): 136 to 430 s each on 16 vCPUs (AMD EPYC 9755).", "r²SCAN+rVV10 spin–orbit single point in our DFT code (108 atoms): 15 s on one H200.", "r²SCAN+rVV10 spin–orbit single point with a search for a lower electronic state in our DFT code, 3 runs (107 atoms): 22 to 52 s each on one H100."]}